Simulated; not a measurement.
{"fragment": "AlH(N(CH3)2)", "formula": "AlC2H7N", "face": "Al₃Sc(111)", "about": "Part of a network of reactions for the thermal atomic layer deposition of Al3Sc on itself. The slab was cut from the crystal at rev-vdW-DF2's lattice (a = 4.094 Å), and is 7.3 Å thick, with its lowest 50% of atoms held and Al and Sc outermost. In rev-vdW-DF2 it had the lowest surface energy of 9 endings of 5 low-index faces that aren't polar, each in its smallest cell, at chemical potentials midway between those of the film's equilibria with its two neighbouring solids. In rev-vdW-DF2's tests of this slab with Cl, CO and an adatom, a finer k-mesh than the energies' moved an energy of adsorption by up to 0.03 eV (2.3%), a wider cell (where the site was the same) by 0.04 eV (2.8%), and more held layers by 0.11 eV (7.6%), where the percentages are of those energies' mean size.", "method": "Plane-wave PAW DFT. rev-vdW-DF2 made the structures and vibrations, from starts that learned potentials proposed, and r²SCAN+rVV10, optB88-vdW and RPBE are single points on those structures. optB88-vdW is close kin to rev-vdW-DF2, so their agreement shows little, and RPBE has no dispersion, so it binds large fragments too weakly. A star marks what is adsorbed. Each fragment is alone in its cell on a clean face, where a film that grows is crowded and rough. Energies are electronic, with no zero-point energy unless they say so. The slab is Al48Sc16, with its lowest 32 atoms held, in a cell of 1.16 nm² by 25 Å, with a dipole correction. Its k-mesh is 2×2 shifted for structures and 3×3 shifted for energies, which are extrapolated from a Gaussian smearing of 0.2 eV. Each energy had a search for lower electronic states. rev-vdW-DF2's also tested for a magnet, and the other methods have spin only where it found one. Free molecules and solids were relaxed in rev-vdW-DF2 too, in cells and meshes of their own, and each method has one cutoff for them and the slab. Atoms count as bonded within 1.22 times the sum of their covalent radii plus 0.1 Å, and hollows of different stacking aren't told apart. Wavenumbers are with the slab held still, so by the reduced mass the stretch of a bond to one of its atoms is too low, by up to about half where that atom is much the lighter.", "search": "The learned potential PET-MAD relaxed 112 starts, which were made by docking it at random sites. It then tried 64 changes to the lowest. Another learned potential relaxed 144 more starts. DFT relaxed 5 of the proposed structures.", "known_errors": ["Against 9 binding energies of H, O and small molecules on Ru, Rh and Ir, derived from measurements, the mean absolute error was 0.33 eV (29% of the mean size) in rev-vdW-DF2, 0.49 (43%) in r²SCAN+rVV10, 0.33 (29%) in optB88-vdW and 0.29 (25%) in RPBE. In rev-vdW-DF2, all of them were too strong. RPBE's error is mostly that of NH₃ and two alkanes, which it binds too weakly or not at all. In rev-vdW-DF2, 7 differences between them of over 0.2 eV (0.61 on average) were 25% off, and 100% had the right sign. So rev-vdW-DF2 missed our pass mark (0.2 eV and 25%, with differences under 50% off and 85% right in sign). Trends between faces are barely tested. No measured case had a halogen, a precursor or a large ligand, or was on Mo or a compound.", "In all 26 whole reactions that were checked against tabulated enthalpies (of metal halides, carbonyls and RuO₄), all four methods put the way from the gaseous precursor to the film too far uphill, by a mean 1.6 to 1.9 eV a molecule (47% to 57% of the mean size). Their spread doesn't show this error, and how it's shared among the steps is unknown.", "A random 75 early fragments were searched again, about three times as hard and from another seed. In rev-vdW-DF2 that found a state over 0.1 eV lower (3% of a mean formation energy) in 6 of them, by at most 0.8 eV. The larger ones among them had had about 50 to 65 starts on PET-MAD, where later ones have 112."], "first_starts_that_became_something_else_on_PET-MAD": {"Al(N(CH3)2)* + H*": 7}, "formation_energy_eV": {"reaction": "Al(solid) + 2 CH4(g) + NH3(g) → AlH(N(CH3)2)* + 2 H2(g)", "rev-vdW-DF2": 0.62, "r²SCAN+rVV10": 0.84, "optB88-vdW": 0.41, "RPBE": 1.8, "range": "1.39 eV, 151% of their mean size (0.43 eV without RPBE)", "signs": "agree"}, "in_rev-vdW-DF2": {"bonded": "Al to 2 Al and 1 Sc; N to 1 Sc", "bonds_to_the_slab_Å": {"Al1–Al(s)": [2.65, 2.65], "Al1–Sc(s)": [2.85], "N6–Sc(s)": [2.32]}, "own_bonds_Å": {"Al1–N6": 1.92, "C2–N6": 1.48, "N6–C7": 1.48, "Al1–H11": 1.59}, "bader_charge_e": -0.07, "bader_charges_e": {"Al1": 1.47, "C2": 0.3, "N6": -1.39, "C7": 0.3}, "work_function_eV": {"clean": 4.43, "with_it": 4.25}, "d_band_centre_of_the_bonded_atoms_when_clean_eV": 1.95, "largest_move_of_a_slab_atom_Å": 0.26, "wavenumbers_cm-1": "61 87 114 166 167 217 233 256 271 296 358 408 522 566 898 1021 1074 1090 1124 1201 1383 1409 1417 1431 1434 1448 1841 2867 2870 2916 2922 2975 2976", "poses_and_their_eV_above_it_on_the_structures_mesh": [["Al to 2 Al and 1 Sc; N to 1 Sc", 0.0], ["Al to 2 Al and 1 Sc; N to 1 Sc", 0.02], ["Al to 2 Al and 1 Sc; H to 1 Sc", 0.09], ["Al to 3 Al and 1 Sc; N to 1 Al", 0.2]], "structure_Å": "Al1 0.00 0.00 2.04; C2 1.21 -2.36 3.09; H3 2.13 -1.95 2.64; H4 1.28 -3.47 3.06; H5 1.18 -2.06 4.16; N6 0.01 -1.89 2.37; C7 -1.17 -2.38 3.10; H8 -1.23 -3.49 3.06; H9 -2.10 -1.99 2.65; H10 -1.14 -2.07 4.16; H11 0.00 0.92 3.34; Sc(s) 0.00 -2.06 0.06; Al(s) 1.57 0.44 -0.05; Al(s) -1.55 0.44 -0.06"}, "run_times": ["a search for a fragment's poses with the learned potential PET-MAD (75 atoms): 484 s on 16 vCPUs (AMD EPYC).", "relaxations with a learned potential, and not DFT (75 atoms): 25 s on one shared H100.", "rev-vdW-DF2 relaxation of a slab, 6 runs (64 to 75 atoms): 17 to 176 s each on 16 vCPUs (AMD EPYC, Intel Xeon).", "rev-vdW-DF2 single point on a slab, with a search for lower electronic states, 3 runs (64 to 75 atoms): 14 to 137 s each on 16 vCPUs (AMD EPYC).", "r²SCAN+rVV10 single point on a slab, with a search for lower electronic states, 2 runs (64 to 75 atoms): 59 to 130 s each on 16 vCPUs (AMD EPYC).", "optB88-vdW single point on a slab, with a search for lower electronic states, 2 runs (64 to 75 atoms): 23 to 34 s each on 16 vCPUs (AMD EPYC).", "RPBE single point on a slab, with a search for lower electronic states, 2 runs (64 to 75 atoms): 12 to 27 s each on 16 vCPUs (AMD EPYC).", "rev-vdW-DF2 force constants of an adsorbate by finite differences in the DFT code, 2 runs (75 atoms): 242 to 355 s each on 16 vCPUs (AMD EPYC)."]}